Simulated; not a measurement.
{"formula": "Ba2P6O17", "space_group": "P2_1", "property": "relaxed structure and formation energy", "method": {"name": "r²SCAN", "program": "dft", "known_error": "On oxides and halides in our tests, it missed measured formation enthalpies by 0.07 eV per atom and volumes by 1% on average. Its competing phases and elements may have used any of our builds. Put on one zero, their energies agreed within 0.13 meV per atom in nine of ten, but about one magnetic run in fifty ended in another state."}, "notes": ["The hull is built from a list of measured and predicted phases of these elements, in the same method. Most of those were relaxed by a learned potential and then loosely by DFT, which in a few left the potential's cell as it was.", "A label such as Ba1 counts that element's sites, in the structure's order.", "The formation energy is relative to bcc Ba, black P (measured enthalpies usually start from red P or else from white P, which lies higher) and O₂ molecules.", "The relaxed crystal is itself among the listed phases, one from the Materials Project.", "The gap in r²SCAN is typically 20 to 30% too narrow, by our tests."], "caution": "Some of these results are doubtful; see the notes after them.", "structure": {"cell": {"a": 7.388, "b": 13.424, "c": 7.46, "beta": 105.64}, "sites": [["Ba", "2a", 0.1148, 0, 0.2639], ["Ba", "2a", 0.163, 0.2163, 0.7048], ["P", "2a", 0.009, 0.7818, 0.8253], ["P", "2a", 0.0643, 0.4972, 0.2775], ["P", "2a", 0.3864, 0.6918, 0.8448], ["P", "2a", 0.3905, 0.4778, 0.8564], ["P", "2a", 0.3994, 0.7827, 0.4983], ["P", "2a", 0.4789, 0.4688, 0.2765], ["O", "2a", 0.0383, 0.3805, 0.3032], ["O", "2a", 0.0188, 0.2998, 0.9891], ["O", "2a", 0.0595, 0.5474, 0.4532], ["O", "2a", 0.0618, 0.0365, 0.8984], ["O", "2a", 0.0813, 0.1991, 0.2996], ["O", "2a", 0.2039, 0.821, 0.4327], ["O", "2a", 0.2272, 0.4104, 0.7952], ["O", "2a", 0.2374, 0.7727, 0.8556], ["O", "2a", 0.2759, 0.5082, 0.2533], ["O", "2a", 0.2939, 0.5879, 0.8676], ["O", "2a", 0.3691, 0.0316, 0.6132], ["O", "2a", 0.3971, 0.6903, 0.6374], ["O", "2a", 0.4319, 0.2077, 0.0205], ["O", "2a", 0.4638, 0.9859, 0.2433], ["O", "2a", 0.4726, 0.3598, 0.3478], ["O", "2a", 0.4964, 0.4574, 0.0725], ["O", "2a", 0.4905, 0.2532, 0.6297]], "relaxed_in": "r²SCAN", "before_relaxation": {"source": "a calculated one from the Materials Project", "space_group": "P2_1", "cell": {"a": 7.48, "b": 13.719, "c": 7.523, "beta": 105.08}, "sites": [["Ba", "2a", 0.12, 0, 0.2978], ["Ba", "2a", 0.1688, 0.2116, 0.7167], ["P", "2a", 0.0065, 0.7721, 0.8193], ["P", "2a", 0.0593, 0.4898, 0.2487], ["P", "2a", 0.3837, 0.6826, 0.8387], ["P", "2a", 0.3857, 0.4694, 0.8367], ["P", "2a", 0.3961, 0.7797, 0.4951], ["P", "2a", 0.4743, 0.4582, 0.2577], ["O", "2a", 0.0312, 0.376, 0.2883], ["O", "2a", 0.034, 0.2787, 0.9981], ["O", "2a", 0.043, 0.5456, 0.415], ["O", "2a", 0.0555, 0.0217, 0.9355], ["O", "2a", 0.0783, 0.1973, 0.3234], ["O", "2a", 0.2022, 0.8178, 0.4313], ["O", "2a", 0.2193, 0.4068, 0.7633], ["O", "2a", 0.2356, 0.7607, 0.8606], ["O", "2a", 0.2766, 0.4999, 0.2439], ["O", "2a", 0.2932, 0.5784, 0.8558], ["O", "2a", 0.372, 0.0232, 0.6472], ["O", "2a", 0.3912, 0.6864, 0.6302], ["O", "2a", 0.4344, 0.1955, 0.03], ["O", "2a", 0.4635, 0.9792, 0.2566], ["O", "2a", 0.4741, 0.3545, 0.3482], ["O", "2a", 0.478, 0.4382, 0.0511], ["O", "2a", 0.4949, 0.2503, 0.6342]]}}, "values": {"formation_energy_eV_per_atom": -2.573, "energy_above_hull_meV_per_atom": 0, "cohesive_energy_eV_per_atom": 5.48, "band_gap_eV": 6.26, "gap_is_direct": true, "least_direct_gap_eV": 6.26, "density_g_per_cm3": 3.41, "volume_Å3_per_atom": 14.25, "magnetic_order": "none", "dimensions_of_bonding": 3, "is_polar": true, "nearest_neighbours_Å": {"P–O": 1.46, "Ba–O": 2.63}, "neighbours": {"Ba1 and Ba2": "9 O at 2.63 to 3.28 Å [more O from 3.63 Å]", "P1, P2, P3, P4, P5 and P6": "4 O at 1.46 to 1.65 Å", "O1, O8, O9, O12, O15 and O16": "2 P at 1.55 to 1.65 Å (129 to 152° apart)", "O2": "1 P at 1.47 Å and 2 Ba at 2.85 and 3.28 Å", "O3, O4, O5, O6 and O7": "1 P at 1.48 to 1.49 Å and 2 Ba at 2.69 to 3.01 Å", "O10": "2 P at 1.58 and 1.65 Å (125° apart) and 1 Ba at 3.14 Å", "O11": "1 P at 1.47 Å and 2 Ba at 2.80 and 3.08 Å", "O13, O14 and O17": "1 P at 1.46 to 1.47 Å and 1 Ba at 2.63 to 2.67 Å"}, "shortest_distances_of_other_pairs_Å": {"Ba–P": 3.41}, "lowest_mixture_of_other_formulas": [{"formula": "BaP4O11", "space_group": "P2_1/c", "share_of_atoms": 0.64, "formation_energy_eV_per_atom": -2.469, "structure_is_from": "the Materials Project"}, {"formula": "BaP2O6", "space_group": "P2_1/c", "share_of_atoms": 0.36, "formation_energy_eV_per_atom": -2.737, "structure_is_from": "the Materials Project"}], "energy_above_that_mixture_meV_per_atom": -8}, "notes_on_the_results": {"notes": ["DFT reaches this structure both by itself and after a learned potential has taken the relaxation's first steps. No distortion of lower symmetry was looked for, except any that an order of spins or orbitals brings, so the crystal may be unstable against one.", "Through its 9 O, Ba1 shares faces with 2 Ba, an edge with 1 P, and corners with 1 Ba and 8 P. Through its 9 O, Ba2 shares faces with 2 Ba, an edge with 1 P, and corners with 1 Ba and 7 P. Through its 4 O, each P shares an edge with 0 to 1 Ba, and corners with 2 to 4 Ba and 2 to 3 P (P–O–P 125 to 152°).", "Learned potentials relaxed some other structures of this formula and put them higher, and DFT didn't calculate them, so one may still be lower. The nearest is in space group P2_1/c, and is estimated to lie about 25 meV per atom higher.", "No moments survive from a start with parallel spins.", "The band gap is direct, at Γ."]}, "run_times": {"relaxation_and_ground_state": ["The learned potential PET-MAD, first guess at the structure, which DFT may not use (50 atoms): 27 s on 4 vCPUs (AMD EPYC).", "r²SCAN single point, 3 runs (50 atoms): from 21 s to 26 s (both of those: 12 k-points, spin-polarised) on 16 vCPUs (AMD EPYC), summing to 72 s.", "r²SCAN relaxation, 2 runs (50 atoms, 12 k-points): 30 s (8 steps) and 32 s (7 steps) on 16 vCPUs (AMD EPYC).", "r²SCAN single point with band energies, 2 runs (50 atoms, 12 k-points): 20 s (bands at 5 k-points) and 52 s (bands at 46 k-points) on 16 vCPUs (AMD EPYC).", "Together these used 57 vCPU-minutes."]}}